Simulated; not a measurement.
{"reaction": "[Hf(C₂H₃O₂)(OH)(H₂O)₄]²⁺ + H₂O ⇌ [Hf(C₂H₃O₂)(OH)₂(H₂O)₄]⁺ + H⁺", "what": "Loss of a proton from Hf(IV) with 1 × acetate, at a net charge of +2", "ligand": {"name": "acetate", "as_a_neutral_molecule": "C₂H₄O₂", "SMILES_without_its_movable_protons,_and_with_its_donors_numbered": "[O-:1]C(C)=[O:2]"}, "about": "An equilibrium in water at 25 °C and infinite dilution, of the sort that decides what wet etches, cleans and polishes dissolve and keep in solution. A complex here has one central atom, and is given in its lowest form found, with whatever number of bound waters that has. Ions and ligands are crossed to fill series, so many of these species would really precipitate, polymerise or react further, or form too slowly to be seen, and none of that is considered.", "series": ["Loss of a proton from M(IV) with 1 × acetate, at a net charge of +2", "Loss of a proton from Hf(IV) with 1 × L, at a net charge of +2", "Loss of a proton from Hf(IV) with n × acetate, at a net charge of +2", "Loss of a proton from Hf(IV) with 1 × acetate, at a net charge of q"], "method": {"solvent": "There are two models of the water, both inside a continuum. The fuller one gives each solute 12 explicit outer waters, beyond any that are bound to its centre. The other has no outer waters. The continuum has no hydrogen bonds, and hydrates small or highly charged ions too weakly, so without outer waters a reaction that neutralises charge is often too favourable by many powers of ten.", "structures": "The learned potential OrbMol-v2, with a cheap continuum and corrections from DFT, searched the number of bound waters, the donors, the protons' places, the shape and the conformation. The lowest forms were then relaxed in B3LYP-D4 by PySCF, in C-PCM water with SMD's radii, with def2-SVP on H to F, def2-TZVP on heavier atoms (less the main groups' f functions), and diffuse functions on N, chalcogens and halogens. They were ranked by their free energy in ωB97M-V, the main method, less 8 kJ/mol for each bound water, which is our estimate of its gain from outer waters. The lowest was given outer waters, as were any close second and any likely form with one or two more bound waters, which may last only among outer ones. The lowest of those was then taken, by that method and the potential's vibrations, or by DFT's own where those were in doubt. It's used in every method. The model with no outer waters uses the form from which that cluster was begun, which needn't be its own lowest. Except under its clusters, a species is described below as it is with no outer waters.", "outer_waters": "The learned potential searched about 250 arrangements of the outer waters on that form, and B3LYP-D4 relaxed the whole of the likeliest cluster in which the solute keeps its protons and ligands. Its vibrations are from one-sided differences of DFT's forces, less the potential's estimate of their anharmonic error. A solute X has the chemical potential of X(H₂O)₁₂, less that of (H₂O)₁₂ at a twelfth of the liquid's concentration. One minimum so stands for the liquid's many arrangements. Bound waters may come off as it relaxes, which leaves more than 12 outer ones, and those further ones are subtracted at water's own chemical potential. The solute's conformation isn't searched again among the waters, so it may keep an inner hydrogen bond that they would really open. A free ligand, or an ion with only water's ligands, usually has the mean of two or three independent searches. Any CCSD(T) value with outer waters is ωB97M-V's, plus what CCSD(T) changes in the reaction without them, in which each proton is for this counted as H₃O⁺ less H₂O. There is none if a species has another form among the waters.", "free_energies": "All methods share the terms for nuclear motion: a rigid rotor with B3LYP-D4's unscaled harmonic vibrations, from differences of its forces, with Grimme's free-rotor entropy for modes under about 100 cm⁻¹. Small imaginary wavenumbers, which waters' nearly free turns often give, count as real. The terms include the spin's multiplicity and the symmetry number, which for a complex and its clusters is that of its donors on the nearest ideal polyhedron, halved if it's chiral and its ligand isn't. A linear complex has the whole molecule's, if that is larger. Other forms, conformers and orbital degeneracy aren't counted. Solutes are at 1 mol/L, and water is the pure liquid.", "stand_ins": "So it searched again, with a closed-shell element standing in for the centre, for the outer waters of [Hf(C₂H₃O₂)(OH)(H₂O)₄]²⁺, and for the outer waters of [Hf(C₂H₃O₂)(OH)₂(H₂O)₄]⁺. DFT relaxed both results with the real element, and the second was taken if it was clearly lower or a new form.", "energies": "Final energies are single points by PySCF, in the def2-TZVPD basis with density fitting, in SMD's continuum of water at 25 °C, with SMD18's radii for Br and I and at least 2 Å for each metal. Elements past Kr have def2's scalar-relativistic core potentials, and there is no other relativity, no spin–orbit coupling and no counterpoise correction. The second continuum is C-PCM, with 1.2 times the van der Waals radii (1.32 Å for H, and at least 2.4 Å for metals) and no surface tensions. The values in a vacuum are on the same structures. There most ions with two or more negative charges don't bind their last electrons, which only the basis holds in. CCSD(T) is a composite estimate of its basis limit in a vacuum, with ωB97M-V's solvation energy added: Hartree–Fock in quadruple zeta, MP2's correlation extrapolated from triple and quadruple zeta (both by PySCF), and Psi4's DLPNO-CCSD(T) less its local MP2 in triple zeta, with its normal cut-offs, but for a tight one on pairs and looser ones on triples. The bases are jun-cc-pV(n+d)Z for H, B to F and Al to Cl, cc-pwCVnZ for the d block, and aug-cc-pwCVnZ less its highest diffuse shell for the heavier p block, with core potentials from Cu on. The d block's outer cores and the heavier p block's d shells are correlated, and other cores are frozen. On 14 small reactions of ours, the local approximation was 0.014 eV (0.6% of their mean size) from canonical CCSD(T) on average, and at most 0.04 eV (3%), and bound every complex a little too weakly. ωB97M-V was repeated in def2-QZVPPD, as a check of the basis. Psi4 repeated ωB97M-V as a second code, with PCMSolver's IEF-PCM on the same spheres, in the median of five tilings. It began from PySCF's orbitals in a small basis, and took from PySCF SMD's surface tensions and any core potentials' integrals.", "water": "With outer waters, a water molecule's chemical potential is the step from (H₂O)₁₂ to (H₂O)₁₃, by the means of about 16 searches of each. Without them, it's that of one molecule in the continuum, at 55.34 mol/L.", "protons": "With outer waters, the proton's chemical potential is calculated, as the step from (H₂O)₁₂ to H⁺(H₂O)₁₂. Without them it isn't calculated: its hydration free energy is −1112.5 kJ/mol, which Tissandier and colleagues derived from measurements (as given by Kelly, Cramer and Truhlar, J. Phys. Chem. B 111, 408).", "properties": "Charges, spins and Wiberg's bond orders are of ωB97M-V's orbitals in SMD, in intrinsic atomic orbitals that are built on the free atoms' Hartree–Fock orbitals. The frontier levels are that calculation's too, where the lowest empty one is often a diffuse state, and the dipole is about the centre of mass.", "tests": "Of 464 species that were searched again with twice the starts, 13 came out over 14 kJ/mol lower with outer waters, which is 2.5 powers of ten in a constant, and 13 as much higher. The largest fall was 25 kJ/mol. Of 925 searches of outer waters on ions that had several, 1 ended over 25 kJ/mol above their middle one, or the lower of two. Such a stray is left out, but wouldn't be noticed in a complex with a ligand, which nearly always has only one. In 189 reactions with no outer waters, ωB97M-V/def2-QZVPPD was 2.9 kJ/mol from the main method on average (4.2% of their free energies' mean size). In 189 reactions with no outer waters, ωB97M-V by Psi4 was 0.9 kJ/mol from the main method on average (1.3% of their free energies' mean size).", "runs": "The runs below include those on rival forms, whose warnings needn't apply to the forms that are used."}, "results": [{"model": "with 12 outer waters", "equation": "[Hf(C₂H₃O₂)(OH)(H₂O)₄]²⁺ + H₂O ⇌ [Hf(C₂H₃O₂)(OH)₂(H₂O)₄]⁺ + H⁺", "known_error": "Against 183 pKa values of complexes and oxoacids that were measured, or follow from measured constants, ωB97M-V's values with 12 outer waters were 1.6 powers of ten off on average (26% of their mean size), with a mean error of −0.3. The other methods' average misses were: PBE0-D3(BJ) 2.2, r²SCAN-D4 2.6, CCSD(T) 2.1 (on 81). Between like-charged cases that differ only in the ion or the ligand, the 1548 changes were off by 55% of their measured mean size, and 90% of the 1221 of a power of ten or more had the right sign. Within one oxidation state, the 563 changes were off by 80% of their measured mean size, and 85% of the 362 of a power of ten or more had the right sign. The check of ωB97M-V, whose marks were 2 powers of ten, 50% and 85%, was missed. For the 27 with this case's charges, the mean error was −0.4, with a standard deviation of 1.6. Too few have this ion or this ligand to give an error for those.", "scatter": "Independent searches of one solute's outer waters scatter by about 6 kJ/mol, which here is a standard deviation of about 1.4 in the value.", "pKa": {"ωB97M-V": 3.7, "PBE0-D3(BJ)": 4.3, "r²SCAN-D4": 2.4, "CCSD(T)": 4.8}, "agreement": "The 4 methods agree in sign, and span 2.4, or 65% of ωB97M-V's value. They share the structures and the model of the water, whose errors aren't in that spread."}, {"model": "with no outer waters", "equation": "[Hf(C₂H₃O₂)(OH)(H₂O)₄]²⁺ + H₂O ⇌ [Hf(C₂H₃O₂)(OH)₂(H₂O)₄]⁺ + H⁺", "known_error": "Against 184 pKa values of complexes and oxoacids that were measured, or follow from measured constants, ωB97M-V's values with no outer waters were 3.7 powers of ten off on average (61% of their mean size), with a mean error of −1.6. The other methods' average misses were: PBE0-D3(BJ) 3.7, r²SCAN-D4 3.6, LC-ωPBE-D3(BJ) 3.8, CCSD(T) 4.3 (on 98). Between like-charged cases that differ only in the ion or the ligand, the 1583 changes were off by 91% of their measured mean size, and 87% of the 1256 of a power of ten or more had the right sign. Within one oxidation state, the 564 changes were off by 118% of their measured mean size, and 85% of the 363 of a power of ten or more had the right sign. The check of ωB97M-V, whose marks were 2 powers of ten, 50% and 85%, was missed. For the 27 with this case's charges, the mean error was −3.1, with a standard deviation of 2.6. Too few have this ion or this ligand to give an error for those.", "pKa": {"ωB97M-V": 0.3, "PBE0-D3(BJ)": 3.9, "r²SCAN-D4": 1.2, "LC-ωPBE-D3(BJ)": 4.3, "CCSD(T)": 3.0}, "agreement": "The 5 methods agree in sign, and span 4.0. They share the structures and the model of the water, whose errors aren't in that spread.", "in_another_continuum": {"ωB97M-V in C-PCM": -4.9}, "repeats": {"ωB97M-V": 0.26, "ωB97M-V/def2-QZVPPD": 1.26, "ωB97M-V by Psi4": -0.08}}], "free_energy's_parts_kJ_per_mol": {"ωB97M-V energy in a vacuum": 527.4, "ωB97M-V SMD solvation": 592.2, "the protons' cited hydration": -1112.5, "B3LYP-D4 nuclear motion, with spin and symmetry": -5.5, "total with no outer waters": 1.5, "ωB97M-V change to the model with outer waters": 19.8, "total with 12 outer waters": 21.3}, "species": [{"species": "[Hf(C₂H₃O₂)(OH)(H₂O)₄]²⁺", "spin": "singlet", "coordination_number": 7, "shape": "pentagonal bipyramidal", "opposite_each_other": ["H₂O and OH", "H₂O and carboxyl O of C₂H₃O₂"], "bonds_to_the_centre": [{"donor": "carboxyl O of C₂H₃O₂", "B3LYP-D4_lengths_Å": [2.217, 2.222], "ωB97M-V_bond_orders": [0.42, 0.42]}, {"donor": "OH", "B3LYP-D4_lengths_Å": [1.909], "ωB97M-V_bond_orders": [1.11]}, {"donor": "H₂O", "B3LYP-D4_lengths_Å": [2.217, 2.219, 2.248, 2.25], "ωB97M-V_bond_orders": [0.41, 0.41, 0.39, 0.35]}], "ωB97M-V_charges_e": {"Hf": 1.8, "C₂H₃O₂": -0.44, "H₂O, on average": 0.24, "OH": -0.31}, "most_positive_proton": {"on": "O", "ωB97M-V_charge_e": 0.454, "B3LYP-D4_bond_length_Å": 0.973}, "ωB97M-V_levels_eV": {"highest filled": -11.699, "lowest empty": 0.396}, "ωB97M-V_dipole_D": 13.21, "ωB97M-V_SMD_solvation_energy_kJ_per_mol": -922.5, "CCSD_T1_diagnostic": 0.0147, "B3LYP-D4_zero_point_energy_kJ_per_mol": 420.0, "symmetry_number": 1, "searched": {"relaxations by the learned potential": 352, "constitutions ranked by DFT": 38, "forms that DFT began to relax": 10}, "other_forms": [{"form": "[Hf(C₂H₃O₂)(OH)(H₂O)₅]²⁺", "spin": "singlet", "shape": "dodecahedral", "donors": {"carboxyl O of C₂H₃O₂": 2, "OH": 1, "H₂O": 5}, "free_energy_above_it_with_no_outer_waters_kJ_per_mol": {"ωB97M-V": 7.1, "PBE0-D3(BJ)": 13.7, "r²SCAN-D4": 6.1, "LC-ωPBE-D3(BJ)": 13.8}}, {"form": "[Hf(C₂H₃O₂)(OH)(H₂O)₅]²⁺", "spin": "singlet", "shape": "pentagonal bipyramidal", "donors": {"carboxyl O of C₂H₃O₂": 1, "H₂O": 5, "OH": 1}, "free_energy_above_it_with_no_outer_waters_kJ_per_mol": {"ωB97M-V": 17.3, "PBE0-D3(BJ)": 14.1, "r²SCAN-D4": 12.7, "LC-ωPBE-D3(BJ)": 18.4}}], "B3LYP-D4_harmonic_wavenumbers_cm⁻¹": "16i 64 77 84 92 94 113 115 124 136 144 153 163 167 179 187 200 215 224 249 286 314 328 344 359 365 370 392 496 501 585 589 599 606 666 727 983 1012 1050 1347 1377 1415 1498 1523 1559 1561 1565 1570 3046 3135 3180 3728 3731 3733 3740 3805 3812 3813 3821 3895", "B3LYP-D4_atoms_Å": "Hf 0.000 0.000 0.000; O -1.846 -0.786 0.942; C -2.115 -1.547 -0.049; C -3.296 -2.449 -0.058; O -1.281 -1.505 -1.016; H -4.111 -2.025 0.543; H -3.621 -2.651 -1.087; H -2.987 -3.403 0.403; O 1.136 -1.718 0.906; O 1.977 1.060 0.146; O 0.024 0.726 2.095; O 1.112 -0.633 -1.813; O -0.796 1.556 -0.767; H 1.401 -2.507 0.406; H 1.062 -1.972 1.841; H 1.989 2.024 0.275; H 2.688 0.688 0.695; H 0.836 0.991 2.558; H -0.597 0.373 2.754; H 0.887 -1.447 -2.294; H 2.066 -0.477 -1.917; H -1.155 2.362 -1.151", "forms_compared_with_outer_waters": {"about": "Each is from its own search, and as DFT left it. Their free energies are by ωB97M-V and the learned potential's vibrations, and are unsure by about 10 kJ/mol. ", "forms": [{"form": "[Hf(C₂H₃O₂)(OH)(H₂O)₄]²⁺", "spin": "singlet", "shape": "pentagonal bipyramidal", "donors": {"carboxyl O of C₂H₃O₂": 2, "H₂O": 4, "OH": 1}, "free_energy_kJ_per_mol": 0}, {"form": "[Hf(C₂H₃O₂)(OH)(H₂O)₅]²⁺", "spin": "singlet", "shape": "dodecahedral", "donors": {"carboxyl O of C₂H₃O₂": 2, "OH": 1, "H₂O": 5}, "free_energy_kJ_per_mol": 2}]}, "its_clusters_with_outer_waters": [{"hydrogen_bonds_given_to_the_outer_waters": 9, "hydrogen_bonds_taken_from_them": 2, "ωB97M-V_charge_on_them_e": 0.68, "B3LYP-D4_bonds_to_the_centre_Å": {"carboxyl O of C₂H₃O₂": [2.254, 2.265], "OH": [1.943], "H₂O": [2.175, 2.198, 2.221, 2.233]}, "ωB97M-V_chemical_potential_less_that_with_no_outer_waters_kJ_per_mol": -49.3}], "the_first_cluster's_B3LYP-D4_atoms_Å": "Hf 0.000 0.000 0.000; O -1.923 -0.937 0.745; C -2.158 -1.517 -0.372; C -3.360 -2.374 -0.566; O -1.295 -1.323 -1.286; H -4.254 -1.837 -0.216; H -3.469 -2.670 -1.616; H -3.247 -3.272 0.064; O 1.119 -1.823 0.597; O 1.854 1.156 0.237; O 0.018 0.314 2.152; O 1.125 -0.246 -1.913; O -0.876 1.670 -0.471; H 1.548 -2.418 -0.076; H 1.667 -1.853 1.427; H 1.827 2.105 0.538; H 2.685 0.740 0.598; H 0.715 0.881 2.588; H -0.254 -0.407 2.788; H 0.854 -0.981 -2.538; H 2.106 -0.375 -1.791; H -0.659 2.587 -0.739; O -3.324 -1.327 3.095; H -3.781 -0.518 3.370; H -2.961 -1.130 2.202; O 1.809 1.951 3.282; H 2.704 1.634 3.080; H 1.686 2.711 2.678; O 2.333 -3.236 -1.337; H 2.801 -4.060 -1.136; H 3.026 -2.545 -1.471; O 1.657 -0.580 4.965; H 1.661 0.368 4.749; H 0.732 -0.859 4.799; O 4.026 -0.112 1.089; H 4.773 0.362 1.484; H 3.683 -0.737 1.777; O 1.689 3.716 1.009; H 1.153 3.998 0.226; H 2.528 4.197 0.933; O 0.234 4.052 -1.270; H -0.173 4.838 -1.664; H 0.675 3.558 -2.009; O -0.739 -1.562 3.896; H -0.488 -2.448 3.591; H -1.721 -1.508 3.765; O 2.720 -1.786 2.761; H 2.369 -1.359 3.588; H 3.119 -2.625 3.038; O 0.714 -2.404 -3.427; H 1.208 -2.372 -4.260; H 1.286 -2.912 -2.808; O 3.718 -0.901 -1.525; H 4.431 -0.628 -2.121; H 3.989 -0.627 -0.617; O 1.312 2.379 -3.134; H 2.261 2.478 -3.307; H 1.223 1.486 -2.740"}, {"species": "[Hf(C₂H₃O₂)(OH)₂(H₂O)₄]⁺", "spin": "singlet", "coordination_number": 8, "shape": "distorted dodecahedral", "bonds_to_the_centre": [{"donor": "carboxyl O of C₂H₃O₂", "B3LYP-D4_lengths_Å": [2.278, 2.331], "ωB97M-V_bond_orders": [0.36, 0.31]}, {"donor": "OH", "B3LYP-D4_lengths_Å": [2.018, 2.023], "ωB97M-V_bond_orders": [0.83, 0.81]}, {"donor": "H₂O", "B3LYP-D4_lengths_Å": [2.309, 2.314, 2.317, 2.369], "ωB97M-V_bond_orders": [0.34, 0.34, 0.32, 0.29]}], "ωB97M-V_charges_e": {"Hf": 1.73, "C₂H₃O₂": -0.55, "OH, on average": -0.48, "H₂O, on average": 0.19}, "most_positive_proton": {"on": "O", "ωB97M-V_charge_e": 0.44, "B3LYP-D4_bond_length_Å": 0.971}, "ωB97M-V_levels_eV": {"highest filled": -10.729, "lowest empty": 0.524}, "ωB97M-V_dipole_D": 9.81, "ωB97M-V_SMD_solvation_energy_kJ_per_mol": -361.1, "CCSD_T1_diagnostic": 0.0144, "B3LYP-D4_zero_point_energy_kJ_per_mol": 460.0, "symmetry_number": 0.5, "searched": {"relaxations by the learned potential": 176, "constitutions ranked by DFT": 20, "forms that DFT began to relax": 9}, "other_forms": [{"form": "[Hf(C₂H₃O₂)(OH)₂(H₂O)₃]⁺", "spin": "singlet", "shape": "octahedral", "donors": {"carboxyl O of C₂H₃O₂": 1, "H₂O": 3, "OH": 2}, "free_energy_above_it_with_no_outer_waters_kJ_per_mol": {"ωB97M-V": -3.9, "PBE0-D3(BJ)": -20.0, "r²SCAN-D4": -6.3, "LC-ωPBE-D3(BJ)": -14.9}}, {"form": "[Hf(C₂H₃O₂)(OH)₂(H₂O)₂]⁺", "spin": "singlet", "shape": "octahedral", "donors": {"carboxyl O of C₂H₃O₂": 2, "H₂O": 2, "OH": 2}, "free_energy_above_it_with_no_outer_waters_kJ_per_mol": {"ωB97M-V": 5.2, "PBE0-D3(BJ)": -7.8, "r²SCAN-D4": 7.3, "LC-ωPBE-D3(BJ)": -6.6}}], "B3LYP-D4_harmonic_wavenumbers_cm⁻¹": "43 71 85 89 106 122 129 137 158 165 174 175 179 197 204 206 216 225 234 246 253 286 290 303 315 322 398 403 420 454 484 498 540 584 594 599 614 620 633 646 708 975 1014 1050 1348 1391 1419 1500 1535 1539 1565 1579 1586 3046 3132 3174 3740 3743 3746 3748 3816 3822 3824 3826 3829 3831", "B3LYP-D4_atoms_Å": "Hf 0.000 0.000 0.000; O 0.574 1.571 1.623; C 1.429 2.119 0.861; C 2.240 3.296 1.299; O 1.589 1.604 -0.297; H 2.390 3.991 0.461; H 3.231 2.927 1.611; H 1.769 3.804 2.149; O -0.679 -1.845 -0.478; O 1.723 -0.944 -1.323; O -0.270 0.496 -2.239; O -1.162 -0.559 1.922; O 1.593 -0.941 1.394; O -1.630 1.175 -0.184; H -1.045 0.047 2.672; H -1.521 -2.172 -0.132; H 1.829 -1.867 1.215; H -0.699 1.349 -2.418; H 1.716 -1.915 -1.360; H -2.123 1.422 0.611; H 2.630 -0.687 -1.090; H 0.530 0.457 -2.789; H 1.453 -0.877 2.352; H -1.001 -1.452 2.270", "forms_compared_with_outer_waters": {"about": "Each is from its own search, and as DFT left it. Their free energies are by ωB97M-V and the learned potential's vibrations, and are unsure by about 10 kJ/mol. ", "forms": [{"form": "[Hf(C₂H₃O₂)(OH)₂(H₂O)₄]⁺", "spin": "singlet", "shape": "dodecahedral", "donors": {"carboxyl O of C₂H₃O₂": 2, "OH": 2, "H₂O": 4}, "free_energy_kJ_per_mol": 0}, {"form": "[Hf(C₂H₃O₂)(OH)₂(H₂O)₃]⁺", "spin": "singlet", "shape": "octahedral", "donors": {"carboxyl O of C₂H₃O₂": 1, "H₂O": 3, "OH": 2}, "free_energy_kJ_per_mol": 7}]}, "its_clusters_with_outer_waters": [{"hydrogen_bonds_given_to_the_outer_waters": 8, "hydrogen_bonds_taken_from_them": 6, "ωB97M-V_charge_on_them_e": 0.22, "B3LYP-D4_bonds_to_the_centre_Å": {"carboxyl O of C₂H₃O₂": [2.294, 2.412], "OH": [2.042, 2.078], "H₂O": [2.229, 2.253, 2.3, 2.378]}, "ωB97M-V_chemical_potential_less_that_with_no_outer_waters_kJ_per_mol": -27.6}], "the_first_cluster's_B3LYP-D4_atoms_Å": "Hf 0.000 0.000 0.000; O 0.858 1.734 1.440; C 1.858 1.918 0.689; C 2.961 2.863 1.036; O 1.904 1.220 -0.382; H 3.359 3.340 0.131; H 3.774 2.274 1.494; H 2.621 3.615 1.760; O -1.213 -1.625 -0.451; O 1.442 -1.562 -1.066; O -0.021 0.399 -2.265; O -1.226 -0.074 1.889; O 1.290 -0.988 1.526; O -1.372 1.477 -0.322; H -2.192 0.152 1.824; H -0.780 -2.491 -0.456; H 1.422 -1.964 1.419; H -0.830 0.848 -2.615; H 1.147 -1.861 -1.956; H -1.713 1.976 0.433; H 2.387 -1.269 -1.164; H 0.154 -0.364 -2.863; H 1.226 -0.807 2.510; H -1.172 -0.909 2.427; O 0.766 2.085 4.151; H 0.775 2.086 3.164; H -0.110 2.417 4.396; O 1.625 -3.593 0.850; H 1.541 -3.169 -0.030; H 0.822 -4.127 0.951; O 3.910 -0.473 -1.147; H 4.278 -0.318 -2.030; H 3.418 0.347 -0.923; O 0.316 -2.017 -3.521; H -0.659 -2.157 -3.519; H 0.632 -2.185 -4.422; O -3.729 -2.027 0.464; H -4.221 -2.344 -0.329; H -2.794 -1.893 0.150; O -3.680 -3.136 2.937; H -3.799 -4.096 2.900; H -3.759 -2.824 1.999; O -1.135 -2.317 3.389; H -0.557 -2.965 2.956; H -2.054 -2.679 3.286; O -4.820 -2.801 -1.970; H -4.887 -3.760 -2.100; H -3.972 -2.540 -2.403; O 1.094 -0.646 4.152; H 0.237 -1.100 4.250; H 0.904 0.316 4.272; O -3.875 0.393 1.657; H -4.333 0.308 2.506; H -4.007 -0.476 1.201; O -2.375 -1.875 -2.885; H -1.979 -1.704 -1.987; H -2.565 -0.993 -3.243; O -2.304 1.813 -2.770; H -2.158 1.791 -1.786; H -3.106 1.290 -2.923"}], "run_times": ["a search by a learned potential (OrbMol-v2, with a cheap continuum), with single points and forces by B3LYP-D4 in C-PCM water in PySCF, 3 runs (27 to 31 atoms): 692 to 971 s each on 8 vCPUs (AMD EPYC, Intel Xeon).", "relaxation of the likeliest forms by B3LYP-D4 in C-PCM water, in PySCF, 3 runs (25 to 28 atoms): 234 to 1,097 s each on 8 vCPUs (AMD EPYC, Intel Xeon).", "a search by a learned potential (OrbMol-v2, with a cheap continuum), with single points by B3LYP-D4 in C-PCM water in PySCF (3 atoms): 18 s on 8 vCPUs (AMD EPYC).", "relaxation of the likeliest forms by B3LYP-D4 in C-PCM water, in PySCF (3 atoms): 17 s on 4 vCPUs (AMD EPYC).", "vibrations by B3LYP-D4 in C-PCM water, in PySCF (3 atoms): 5 s on 4 vCPUs (AMD EPYC).", "def2-TZVPD single points in PySCF, in four functionals in SMD water, and in ωB97M-V also in C-PCM and a vacuum, 10 runs (3 to 28 atoms): 11 to 1,659 s each on 4 vCPUs (AMD EPYC, Intel Xeon).", "vibrations by B3LYP-D4 in C-PCM water, in PySCF, 6 runs (18 to 25 atoms): 270 to 891 s each on 16 vCPUs (AMD EPYC, Intel Xeon).", "a search of outer waters by a learned potential (OrbMol-v2, with a cheap continuum), 4 runs (57 to 61 atoms): 798 to 1,281 s each on 32 vCPUs (AMD EPYC, Intel Xeon).", "relaxation with outer waters by B3LYP-D4 in C-PCM water, in PySCF, 8 runs (57 to 61 atoms): 626 to 1,222 s each on 16 vCPUs (AMD EPYC, Intel Xeon).", "a search of outer waters by a learned potential (OrbMol-v2, with a cheap continuum), with a closed-shell stand-in for the centre, 4 runs (57 to 61 atoms): 1,306 to 2,310 s each on 32 vCPUs (AMD EPYC).", "def2-TZVPD single points in PySCF, in three functionals in SMD water, 4 runs (57 to 61 atoms): 779 to 1,178 s each on 32 vCPUs (AMD EPYC, Intel Xeon).", "vibrations with outer waters by B3LYP-D4 in C-PCM water, in PySCF, 6 runs (58 to 60 atoms): 1,723 to 2,557 s each on 32 vCPUs (AMD EPYC, Intel Xeon).", "ωB97M-V/def2-QZVPPD single point in SMD water, in PySCF (22 atoms): 301 s on 8 vCPUs (AMD EPYC).", "ωB97M-V/def2-QZVPPD single point in SMD water, in PySCF (24 atoms): 231 s on 16 vCPUs (AMD EPYC).", "ωB97M-V/def2-QZVPPD single point in SMD water, in PySCF (3 atoms): 8 s on 4 vCPUs (AMD EPYC)."]}